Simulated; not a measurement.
{"formula": "Ba2HfSeS3", "space_group": "Immm", "property": "large polarons", "method": {"name": "r²SCAN+rVV10, by Fröhlich's model and Feynman's solution of it, from the band masses, the Born charges and the vibrations at Γ, with the response to a field in r²SCAN", "program": "dft", "known_error": "In our tests on six simple semiconductors and halides, the electrons' coupling lay within 20% of the value that follows from measurements in five (listed by Devreese, arXiv:cond-mat/0004497) and was half of it in CuCl (whose measured phonon we took from memory), and holes, edges of d or f bands and compounds of Pb, Bi or Po weren't tested."}, "notes": ["Spin–orbit coupling is left out. Where an edge is made of the levels of Hf or Se, other than s levels, it can change that carrier's mass severalfold, and the other values change with the mass.", "Masses are in electron masses, at the polar phonons' energy from each band edge, and α is the Fröhlich coupling. The model leaves out short-range forces, which can trap a carrier whatever its α.", "Here k is in the reciprocal vectors of the cell that is given."], "caution": "Some of these results are doubtful; see the notes after them.", "structure": {"cell": {"a": 4.929, "b": 5.123, "c": 15.747}, "sites": [["Ba", "4i", 0, 0, 0.3562], ["Hf", "2a", 0, 0, 0], ["Se", "2d", 0.5, 0, 0.5], ["S", "2b", 0, 0.5, 0.5], ["S", "4i", 0, 0, 0.1624]], "relaxed_in": "r²SCAN+rVV10", "starting_structure": "a calculated one from the Alexandria database"}, "values": {"electron_frohlich_coupling": 1.78, "electron_polaron_binding_meV": 51, "electron_polaron_mass_m_e": 0.46, "hole_frohlich_coupling": 3.08, "hole_polaron_binding_meV": 87, "hole_polaron_mass_m_e": 2.1, "mean_longitudinal_polar_phonon_meV": 27}, "ground_state": {"method": "r²SCAN+rVV10", "program": "dft", "energy_above_hull_meV_per_atom": 79, "magnetic_order": "none"}, "notes_on_the_results": {"notes": ["ε∞ is 6.38 and ε₀ is 42.6, and 1/ε∞ − 1/ε₀, as a mean over directions, is 0.131. The longitudinal polar modes that screen most lie between 15 and 49 meV. One mean stands for them only roughly.", "Electrons, at Γ: the conductivity mass is 0.27, and α uses ⟨√m⟩² = 0.37. Summed over the polar modes, α is 1.78, and with a mean phonon of 28 meV the length √(ħ/2mω) is 19.3 Å. The polaron is bound by 50.8 meV, and its mass is 0.46. With the band's anisotropy, the coupling is taken to add to the polaron's mass as α = 2.65 would in a round band. By direction and band, the masses run from about 0.16 to 8.0 or more, so one mass stands for them only roughly. At 0.40 Å⁻¹ from this edge the band is still within 0.01 eV of it, where even the heaviest fitted mass would put it 0.08 eV away. So the band is flatter along that way than the model takes it to be, or has another valley there, and these carriers' values are rough.", "Holes, at the zone-boundary point k = (0.5, 0.5, 0): the conductivity mass is 0.87, and α uses ⟨√m⟩² = 1.0. Summed over the polar modes, α is 3.08, and with a mean phonon of 27 meV the length √(ħ/2mω) is 11.7 Å. The polaron is bound by 87.1 meV, and its mass is 2.1. With the band's anisotropy, the coupling is taken to add to the polaron's mass as α = 3.80 would in a round band. By direction and band, the masses run from about 0.42 to 3.3 or more, so one mass stands for them only roughly. Another valley at Γ, 0.12 eV further from the gap, is left out.", "With so narrow a calculated gap, ε∞ and a light band's mass can be far off, and the polarons' values with them.", "The remaining notes are on the crystal's structure and ground state.", "At its size, the gap in r²SCAN+rVV10 is typically 20 to 40% too narrow, by our tests, and can be under half the real one."]}, "run_times": {"this_property": ["r²SCAN+rVV10 finite-difference Γ-point phonons with their ground state, 2 runs (7 atoms): 56 s (144 k-points) and 2.3 min (480 k-points) on 16 vCPUs (Intel Xeon).", "r²SCAN DFPT permittivity and Born charges with their ground state (7 atoms, 144 k-points, 576-point k-mesh for the density and further k-points of its own for the field's response): 96 s on 16 vCPUs (Intel Xeon).", "r²SCAN+rVV10 single point with band energies, 5 runs (7 atoms, 64 k-points): from 9 s (bands at 4 k-points) to 23 s (bands at 91 k-points) on 4 vCPUs (Intel Xeon), summing to 72 s.", "Together these used 83 vCPU-minutes."]}}